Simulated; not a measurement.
{"formula": "AgMnCrCl6", "space_group": "P-31c", "property": "effective masses", "method": {"name": "r²SCAN+U without spin–orbit coupling or phonons, as the bare bands' conductivity masses, averaged over each edge's carriers at 300 K", "program": "The DFT code and BoltzTraP2 26.3.1"}, "notes": ["A carrier's mass is the harmonic mean over directions.", "The distance to the next band is the least at one k-point, among the states within 0.1 eV of the edge.", "A density-of-states mass is that of one band with both spins which would hold as many carriers.", "Spin–orbit coupling splits a degenerate valence top, and can make the holes' density-of-states mass lighter.", "The moments are held in their order, which a real crystal may have lost at 300 K. Another order, even of nearly the same energy, can halve or double a heavy mass.", "These masses can depend strongly on the U, and with the same U two codes differed by a quarter in one of our tests. Real carriers in such a crystal may hop as small polarons, which are left out.", "Coordinates of k are in the reciprocal axes of the conventional cell.", "The remaining notes are on the crystal's structure and ground state.", "In our tests on five chlorides and bromides, the gap in r²SCAN with a U was up to 1.5 eV too narrow.", "r²SCAN+U can choose the wrong magnetic order, or give one to a crystal that really has none."], "caution": "Some of these results are doubtful; see the notes after them.", "values": {"electron_mass_mₑ": 3.7, "electron_masses_by_direction_mₑ": {"in the ab plane": 4.7, "along c": 2.5}, "electron_density_of_states_mass_mₑ": 6.0, "effective_density_of_conduction_states_at_300_K_per_cm3": 3.7e+20, "conduction_bottom_at": "near k = (0.4, −0.18, 0.32)", "distance_to_the_next_conduction_band_of_its_spin_eV": 0.0, "distance_to_the_conduction_bottom_of_the_other_spin_eV": 1.23, "hole_mass_mₑ": 1.9, "hole_masses_by_direction_mₑ": {"in the ab plane": 2.4, "along c": 1.3}, "hole_density_of_states_mass_mₑ": 2.0, "effective_density_of_valence_states_at_300_K_per_cm3": 7.1e+19, "valence_top_at": "Γ", "distance_to_the_next_valence_band_of_its_spin_eV": 0.0, "distance_to_the_valence_top_of_the_other_spin_eV": 0.4}, "structure": {"cell": {"a": 6.308, "c": 11.823}, "sites": [["Ag", "2b", 0, 0, 0], ["Mn", "2c", "1/3", "2/3", 0.25], ["Cr", "2d", "2/3", "1/3", 0.25], ["Cl", "12i", 0.0202, 0.3669, 0.6343]], "relaxed_in": "r²SCAN+U (U = 1.7 eV on Mn and 1 eV on Cr)", "starting_structure": "a calculated one from the Alexandria database"}, "ground_state": {"method": "r²SCAN+U", "program": "dft", "energy_above_hull_meV_per_atom": 9, "magnetic_order": "ferromagnetic", "kind_of_order_is_decided_in_this_method": false}, "notes_on_the_results": {"notes": ["Two bands of one spin meet at the valence top, to within 5 meV.", "The remaining notes are on the crystal's structure and ground state.", "The magnetic order is undecided, since the lowest states are too close to rank with confidence.", "The gap depends on the order: in r²SCAN+U and on the same k-points, another state, with opposed spins and no net moment, has a gap that is 0.16 eV wider."], "on_the_method": {"known_error": "We have no test on magnets or on bands as narrow as its electrons', whose masses depend strongly on the functional and the U, and whose real carriers often hop as small polarons."}}, "run_times": {"this_property": ["r²SCAN+U single point with band energies, 7 runs (18 atoms, 192 k-points, spin-polarised): from 12 s (bands at 21 k-points) to 2.1 min (bands at 320 k-points) on 16 vCPUs, summing to 5.8 min.", "BoltzTraP2, band interpolation and Boltzmann transport (18 atoms, 10 bands, 445 irreducible k-points): 20 s on 4 vCPUs (AMD EPYC).", "Together these used 94 vCPU-minutes."]}}